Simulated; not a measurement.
{"formula": "Zr3Ni3Ga8", "space_group": "C2/m", "property": "Bader charges", "method": {"name": "r²SCAN, with Bader's analysis of the density", "program": "our DFT code", "known_error": "In our tests on over 100 crystals, our DFT code's and VASP's mean charges of an element differed by 0.01 e in the median, and by about 0.3 e at most, in perchlorates, where our DFT code's match a calculation with all the electrons."}, "notes": ["Sites are numbered by element in the order of the structure's list, and are given only where an element's atoms differ by 0.05 e or more.", "A Bader charge is not an oxidation state: in a salt it's usually smaller, and in an alloy it also counts how the atoms share the space.", "Our own script averages the atoms' charges, and gives any maximum of the density on a bond between two like atoms of a non-metal or metalloid to those atoms.", "Electrons between the atoms, as in an electride, count as an atom's unless the density has a maximum there."], "structure": {"cell": {"a": 14.861, "b": 4.048, "c": 9.016, "beta": 126.9}, "sites": [["Zr", "2a", 0, 0, 0], ["Zr", "4i", 0.2941, 0, 0.3065], ["Ni", "2c", 0, 0, 0.5], ["Ni", "4i", 0.3498, 0, 0.7035], ["Ga", "4i", 0.1417, 0, 0.8501], ["Ga", "4i", 0.15, 0, 0.4303], ["Ga", "4i", 0.3499, 0, 0.9601], ["Ga", "4i", 0.5004, 0, 0.325]], "relaxed_in": "r²SCAN", "starting_structure": "a calculated one from the Alexandria database"}, "values": {"mean_charges_e": {"Zr": 1.5, "Ni": -0.72, "Ga": -0.29}, "charges_of_unlike_sites_e": {"Ni1": -0.5, "Ni2": -0.83, "Ga1": -0.35, "Ga2": -0.2, "Ga3": -0.52, "Ga4": -0.09}, "mean_basin_volumes_Å3": {"Zr": 14.8, "Ni": 14.7, "Ga": 16.1}}, "ground_state": {"method": "r²SCAN", "program": "our DFT code", "energy_above_hull_meV_per_atom": 93, "magnetic_order": "none"}, "run_times": {"this_property": ["Our DFT code, r²SCAN single point with Bader charges (14 atoms, 432 k-points): 31 s on 16 vCPUs (Intel Xeon)."]}}